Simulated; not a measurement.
{"formula": "C24H40CoN2Si2", "space_group": "P-1", "property": "refractive index and optical absorption", "method": {"name": "r²SCAN+rVV10 by independent particles, moved to HSE06's gap, without excitons, local fields, phonons or spin–orbit coupling", "program": "dft", "known_error": "We have no test on magnets, and in our tests on 54 other crystals with direct gaps over 1.2 eV, it missed the refractive index measured below the gap by 3% on average."}, "notes": ["HSE06 can open a false gap in a magnetic chalcogenide, pnictide or intermetallic compound of V, Cr, Fe, Co or Ni that is really a metal, or make a real gap far too wide: in one of our tests three times the measured one.", "The onsets share the error of HSE06's gap. In our tests on 44 magnetic insulators of 3d metals, HSE06 missed the measured gap, mostly an edge of absorption, by 0.7 eV on average, and was usually too wide.", "Coordinates of k are in the reciprocal axes of the conventional cell.", "The remaining notes are on the crystal's structure and ground state.", "Without a U, the gap in r²SCAN+rVV10 of a compound with moments on an open d shell can be several times too narrow.", "r²SCAN+rVV10 can choose the wrong magnetic order, or give one to a crystal that really has none."], "caution": "Some of these results are doubtful; see the notes after them.", "values": {"refractive_index_at_long_wavelengths": 1.69, "electronic_permittivity": 2.86, "refractive_index_at_589_nm": 1.73, "refractive_index_at_589_nm_by_polarisation": {"at 18° from a": 1.67, "at 28° from c": 1.75, "at 58° from b": 1.76}, "birefringence_at_long_wavelengths": 0.072, "birefringence_at_589_nm": 0.09, "abbe_number": null, "onset_of_direct_absorption_at_1_per_μm_eV": 3.82, "onset_above_band_gap_eV": 1.53, "onset_of_direct_absorption_at_10_per_μm_eV": 3.86, "direct_absorption_at_589_nm_per_μm": 0, "efficiency_of_an_ideal_solar_cell_0.5_μm_thick_by_direct_absorption_percent": 1.0}, "structure": {"cell": {"a": 7.61, "b": 9.224, "c": 10.204, "alpha": 105.52, "beta": 109.3, "gamma": 103.06}, "sites": [["N", "2i", 0.2399, 0.14, 0.475], ["H", "2i", 0.0207, 0.7632, 0.6408], ["H", "2i", 0.0665, 0.6197, 0.3343], ["H", "2i", 0.0935, 0.5881, 0.1644], ["H", "2i", 0.1232, 0.0725, 0.7863], ["H", "2i", 0.1429, 0.9738, 0.5641], ["H", "2i", 0.1719, 0.6493, 0.6087], ["H", "2i", 0.2114, 0.3144, 0.0412], ["H", "2i", 0.2176, 0.5107, 0.2947], ["H", "2i", 0.2031, 0.895, 0.4133], ["H", "2i", 0.2414, 0.2629, 0.6778], ["H", "2i", 0.281, 0.8466, 0.7403], ["H", "2i", 0.2871, 0.3831, 0.5743], ["H", "2i", 0.3692, 0.5873, 0.0277], ["H", "2i", 0.3934, 1.0028, 0.1148], ["H", "2i", 0.3958, 0.0174, 0.5921], ["H", "2i", 0.408, 0.5482, 0.8623], ["H", "2i", 0.4337, 0.2904, 0.2645], ["H", "2i", 0.4773, 0.3202, 0.6726], ["H", "2i", 0.497, 0.7468, -0.0077], ["H", "2i", 0.5113, 0.3839, 0.4687], ["Co", "1a", 0, 0, 0], ["Si", "2i", 0.1339, 0.6593, 0.8424], ["C", "2i", 0.0234, 0.09, 0.8388], ["C", "2i", 0.07, 0.2183, 0.9751], ["C", "2i", 0.0803, 0.533, 0.2447], ["C", "2i", 0.0984, 0.8019, 0.9912], ["C", "2i", 0.153, 0.7368, 0.6946], ["C", "2i", 0.1778, 0.0099, 0.2177], ["C", "2i", 0.2462, 0.9497, 0.1068], ["C", "2i", 0.2459, 0.9992, 0.5132], ["C", "2i", 0.2886, 0.1515, 0.3565], ["C", "2i", 0.3165, 0.2843, 0.6065], ["C", "2i", 0.3737, 0.6324, 0.9398], ["C", "2i", 0.4184, 0.2838, 0.3645]], "relaxed_in": "r²SCAN+rVV10", "starting_structure": "a measured one from the Crystallography Open Database"}, "ground_state": {"method": "r²SCAN+rVV10", "program": "dft", "energy_above_hull_meV_per_atom": 182, "magnetic_order": "ferromagnetic", "kind_of_order_is_decided_in_this_method": false}, "notes_on_the_results": {"notes": ["Every transition is moved up by 1.43 eV, which makes the least direct gap 2.32 eV, as in HSE06. The band gap in HSE06 is 2.30 eV, and without phonons nothing is absorbed between the two.", "The transition across r²SCAN+rVV10's least direct gap, at the zone-boundary point k = (0.5, 0, 0), is forbidden or nearly so: its Kane energy 2|p|²/m is under 0.01 eV. No transition at that point up to 3.0 eV higher has a mean Kane energy of 1 eV.", "Direct absorption that is under 1 per μm, but can still matter in a thick piece, begins at the least direct gap of 2.32 eV.", "Some polarisation reaches 1 per μm at 2.32 eV, and each has done so by 4.79 eV. But they don't all reach it at once until 4.98 eV.", "Up to 9 eV, the mean ε₂, smoothed by 0.1 eV, has 5 peaks, of which the lowest in energy and the most prominent are 1.4 at 3.9 eV, 2.1 at 5.4 eV, 1.4 at 6.0 eV and 1.8 at 6.8 eV.", "The mean index rises by 0.0230 from 656 to 486 nm, for an Abbe number of 31.6, which doesn't count, since the crystal absorbs at or near those wavelengths.", "Sunlight (AM1.5G) offers 9.0 mA/cm² above the band gap of 2.30 eV, of which a film 500 nm thick on a mirror, with no reflection at its front, absorbs 0.6. With only the radiative loss of a perfect absorber with that gap, a film's efficiency would be 1.0%. That is as uncertain as the absorption near the edge.", "The shift exceeds the gap that it corrects, so the strength of the absorption near the edge is uncertain. Where that absorption is strong, the index is uncertain too, even at long wavelengths. In a magnet one shift for all transitions is crude, and those within an ion's own shell, which colour many such crystals, are missing.", "The remaining notes are on the crystal's structure and ground state.", "Its volume ends 6% smaller than in the measured structure from which it began. The calculation leaves out thermal and zero-point expansion.", "The magnetic order is undecided, since the lowest states are too close to rank with confidence. The spins lie 7.6 Å or more apart and hardly couple, so they would be paramagnetic at all but the lowest temperatures."]}, "run_times": {"this_property": ["HSE06 single point with band energies (69 atoms, 12 k-points, bands at 7 k-points, spin-polarised): 76 s on 32 vCPUs (Intel Xeon).", "r²SCAN+rVV10 single point with independent-particle optics (69 atoms, 96 k-points, 48-point k-mesh for the optics, 247 bands, k·p interpolation between the k-points, spin-polarised): 90 s on 16 vCPUs (AMD EPYC).", "r²SCAN+rVV10 single point with independent-particle optics (69 atoms, 96 k-points, 1 k-point for the optics, 86 empty bands, spin-polarised): 2.2 min on 16 vCPUs (AMD EPYC).", "Together these used 1.7 vCPU-hours."]}}